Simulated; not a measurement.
{"formula": "C15H16N4O2", "space_group": "Cc", "property": "refractive index and optical absorption", "method": {"name": "r²SCAN+rVV10 by independent particles, moved to HSE06's gap, without excitons, local fields, phonons or spin–orbit coupling", "program": "dft", "known_error": "In our tests on three crystals of molecules or rare-gas atoms the refractive index was 6 to 9% too high, partly because their relaxed cells are denser than the measured ones."}, "notes": ["Local fields, which are strong in a molecule or a molecular ion, would lower the index most along its bonds, and can halve the birefringence, though they hardly changed a carbonate's.", "The onsets rest on HSE06's gap, which is too narrow in such crystals, and leave out excitons, which lower a real edge and so take back much of that error, or reverse it. In our two tests, that gap lay 0.3 and 0.4 eV above the measured edge of absorption.", "Coordinates of k are in the reciprocal axes of the conventional cell.", "The remaining notes are on the crystal's structure and ground state.", "In a crystal of molecules, the gap in r²SCAN+rVV10 was typically 35 to 45% narrower than by G₀W₀ in our tests."], "values": {"refractive_index_at_long_wavelengths": 1.7, "electronic_permittivity": 2.88, "refractive_index_at_589_nm": 1.73, "refractive_index_at_589_nm_by_polarisation": {"at 47° from a": 1.61, "along b": 1.75, "at 26° from c": 1.83}, "birefringence_at_long_wavelengths": 0.201, "birefringence_at_589_nm": 0.217, "abbe_number": 27, "onset_of_direct_absorption_at_1_per_μm_eV": 4.62, "onset_above_band_gap_eV": 0.03, "onset_of_direct_absorption_at_10_per_μm_eV": 4.98, "direct_absorption_at_589_nm_per_μm": 0, "efficiency_of_an_ideal_solar_cell_0.5_μm_thick_by_direct_absorption_percent": 0.0}, "structure": {"cell": {"a": 16.092, "b": 9.723, "c": 9.62, "beta": 110.99}, "sites": [["C", "4a", 0, 0.0317, 0], ["C", "4a", 0.0183, 0.0978, 0.8863], ["C", "4a", 0.1087, 0.4284, 0.307], ["C", "4a", 0.1109, 0.3008, 0.3737], ["C", "4a", 0.1418, 0.4397, 0.1924], ["C", "4a", 0.1752, 0.323, 0.1479], ["C", "4a", 0.1762, 0.2006, 0.2233], ["C", "4a", 0.2174, 0.0747, 0.1851], ["C", "4a", 0.2731, 0.1568, 0.7675], ["C", "4a", 0.3742, 0.1409, 0.8157], ["C", "4a", 0.3729, 0.3219, 0.447], ["C", "4a", 0.4174, 0.0742, 0.9684], ["C", "4a", 0.4261, 0.4266, 0.5316], ["C", "4a", 0.4609, 0.299, 0.3075], ["C", "4a", 0.4793, 0.2282, 0.1827], ["H", "4a", 0.0425, 0.0505, 0.5629], ["H", "4a", 0.0753, 0.0701, 0.8578], ["H", "4a", 0.0818, 0.5176, 0.3438], ["H", "4a", 0.0855, 0.7128, 0.9635], ["H", "4a", 0.1414, 0.4612, 0.6406], ["H", "4a", 0.2018, 0.6752, 0.5592], ["H", "4a", 0.2137, 0.0144, 0.8721], ["H", "4a", 0.2456, 0.8078, 0.1521], ["H", "4a", 0.2558, 0.7679, 0.3368], ["H", "4a", 0.3147, 0.7134, 0.969], ["H", "4a", 0.3541, 0.1486, 0.1133], ["H", "4a", 0.3895, 0.0771, 0.7344], ["H", "4a", 0.386, 0.0253, 0.4691], ["H", "4a", 0.4037, 0.2424, 0.8151], ["H", "4a", 0.4096, 0.4738, 0.6205], ["H", "4a", 0.4877, 0.0554, 0.9902], ["O", "4a", 0.0528, 0.2607, 0.6697], ["O", "4a", 0.2392, 0.072, 0.0736], ["N", "4a", 0.145, 0.1889, 0.3341], ["N", "4a", 0.229, 0.0297, 0.7794], ["N", "4a", 0.3889, 0.2594, 0.3359], ["N", "4a", 0.4111, 0.1555, 0.0904]], "relaxed_in": "r²SCAN+rVV10", "starting_structure": "a measured one from the Crystallography Open Database"}, "ground_state": {"method": "r²SCAN+rVV10", "program": "dft", "energy_above_hull_meV_per_atom": 177, "magnetic_order": "none"}, "notes_on_the_results": {"notes": ["Every transition is moved up by 1.11 eV, which makes the least direct gap 4.61 eV, as in HSE06. The band gap in HSE06 is 4.58 eV, and without phonons nothing is absorbed between the two.", "The transition across r²SCAN+rVV10's least direct gap, at the zone-boundary point k = (1, 0, 0), is weak: its Kane energy 2|p|²/m is 0.01 eV, as a mean over polarisations. The first transition at that point whose mean Kane energy is 1 eV or more lies 0.93 eV higher.", "Some polarisation reaches 1 per μm at 4.61 eV, and at 4.70 eV all of them do, a spread of 0.09 eV. The first polarisation lies perpendicular to the bc plane and the last along c, 88° apart.", "Up to 12 eV, the mean ε₂, smoothed by 0.1 eV, has peaks of 3.8 at 6.4 eV, 1.1 at 8.0 eV and 0.83 at 9.1 eV.", "The remaining notes are on the crystal's structure and ground state.", "Its volume ends 8% smaller than in the measured structure from which it began. The calculation leaves out thermal and zero-point expansion."]}, "run_times": {"this_property": ["HSE06 single point with band energies (74 atoms, 8 k-points, bands at 4 k-points): 94 s on 16 vCPUs (Intel Xeon).", "r²SCAN+rVV10 single point with independent-particle optics (74 atoms, 24 k-points, 12-point k-mesh for the optics, 282 bands, k·p interpolation between the k-points): 36 s on 16 vCPUs (AMD EPYC).", "r²SCAN+rVV10 single point with independent-particle optics (74 atoms, 24 k-points, 1 k-point for the optics, 102 empty bands): 63 s on 16 vCPUs (Intel Xeon).", "Together these used 51 vCPU-minutes."]}}